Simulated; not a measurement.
{"formula": "BiScS3", "space_group": "P2_1/m", "property": "point defect", "of": {"defect": "interstitial H"}, "method": {"name": "HSE06 supercell at one k-point, with the atoms held where r²SCAN+rVV10 left them after a search in PBEsol, and corrected for its size", "program": "VASP 6.6.1, with our DFT code for the band gap and the permittivities, and pydefect 0.10.1 for the correction", "known_error": "Hydrogen's levels were 0.09 eV from measured ones on average in eight semiconductors."}, "notes": ["Charges from +1 to −1 were calculated, in a supercell of 50 atoms whose images lie 10.0 Å apart. There, at one mean-value k-point, away from Γ, VASP relaxed eleven defect structures with PBEsol, and then, with r²SCAN+rVV10, the best at each charge that the defect held. A relaxation stops, often at its first step in the second functional, once it is predicted to gain under 4 meV more in the first or 8 meV in the second, and that gain is counted. One that runs out of steps may have up to 50 meV left. The size correction (after Kumagai and Oba) uses a static permittivity of 13 to 47 by axis.", "Only its likeliest places were calculated, so a lower one may have been missed. Only the nearest neighbours are listed, so longer bonds may be left out.", "The remaining notes are on the crystal's structure and ground state.", "Without spin–orbit coupling, the gap in r²SCAN+rVV10 of a compound of Pb, Bi or Po can be far wider than the real one, as it is in PbTe and Bi₂Te₃.", "With spin–orbit coupling a gap in r²SCAN+rVV10 is usually too narrow, so it needn't be nearer the real one than the gap without."], "structure": {"cell": {"a": 6.365, "b": 3.831, "c": 10.6, "beta": 103.85}, "sites": [["Bi", "2e", 0.1316, 0.25, 0.1599], ["Sc", "2e", 0.2622, 0.25, 0.5174], ["S", "2e", 0.5184, 0.25, 0.3557], ["S", "2e", 0.7262, 0.25, 0.9698], ["S", "2e", 0.9536, 0.25, 0.6301]], "relaxed_in": "r²SCAN+rVV10", "starting_structure": "a calculated one from the Alexandria database"}, "values": {"host_band_gap_eV": 1.81, "stable_charges": [1, -1], "transition_levels": [{"charges": "+1/-1", "above_valence_band_eV": 1.58, "below_conduction_band_eV": 0.23}]}, "ground_state": {"method": "r²SCAN+rVV10", "program": "our DFT code", "energy_above_hull_meV_per_atom": 50, "magnetic_order": "none"}, "notes_on_the_results": {"notes": ["VASP then ran HSE06 on two of the defect's structures and on the perfect cell, with the atoms held. Those are the states that were stable in r²SCAN or might become so, and the hybrid hasn't tested any other charge. The valence-band top is the perfect cell's highest level, moved by r²SCAN's step from its k-point to the true top, and the gap of 1.8 eV is HSE06's by our DFT code. These values leave out spin–orbit coupling, which narrows the ground state's gap by 0.29 eV.", "As the Fermi level rises through the gap, the defect's charge goes from +1 to −1. (+1/−1) lies 1.58 eV above the valence-band top and 0.23 eV below the conduction-band bottom. It takes more than one electron at once (negative U), and there the charge 0 lies 0.22 eV higher by a hydrogen-like estimate.", "Counting from the valence-band top, the study from r²SCAN+rVV10's energies, in the same gap, has (+1/−1) at 1.48 eV.", "At a charge of +1, it has 1 S at 1.37 Å. At a charge of −1, it has 2 Bi at 2.08 to 2.12 Å."]}, "run_times": {"this_property": ["Our DFT code, r²SCAN single point, 2 runs (10 atoms): 9 s (36 k-points) and 20 s (150 k-points) on 4 vCPUs (AMD EPYC).", "Our DFT code, r²SCAN single point with band energies (10 atoms, 36 k-points, bands at 101 k-points): 8 s on 16 vCPUs (AMD EPYC).", "Our DFT code, r²SCAN single point with band energies, 2 runs (10 atoms, 36 k-points): 10 s (bands at 24 k-points) and 13 s (bands at 10 k-points) on 4 vCPUs (AMD EPYC).", "Our DFT code, HSE06 single point with band energies (10 atoms, 60 k-points, bands at 1 k-point): 2.0 min on 16 vCPUs (AMD EPYC).", "Our DFT code, r²SCAN single point with band energies (10 atoms, 80 k-points, bands at 4 k-points): 11 s on 4 vCPUs (AMD EPYC).", "Our DFT code, r²SCAN DFPT Γ-point phonons, permittivity and Born charges with their ground state (10 atoms, 60 k-points, further k-points of its own for the field's response): 32 s on 16 vCPUs (AMD EPYC).", "pydefect, finite-size charge corrections, 13 runs: 2 to 3 s each on 4 vCPUs (AMD EPYC), summing to 38 s.", "Its runs, timed or not, include those on the perfect crystal, and the semilocal search for the defect's structures."]}}